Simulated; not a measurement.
{"formula": "V4Pt2CN", "space_group": "P-3m1", "property": "magnetic ground state among collinear orders", "method": {"name": "r²SCAN", "program": "dft", "known_error": "On metals of V to Ni other than oxides and halides in our tests, it told rightly whether a magnet has a net moment or is an antiferromagnet in 82 of 96, made strong magnets' net moments 14% too large on average, and gave moments to 13 of 22 that have no magnetic order. Its competing phases and elements may have used any of our builds. Put on one zero, their energies agreed within 0.13 meV per atom in nine of ten, but about one magnetic run in fifty ended in another state."}, "notes": ["The moments are spins alone, and a site's is that within a sphere whose radius is about 0.4 of its atom's shortest bond.", "A label such as V1 counts that element's sites, in the structure's order.", "The values with spin–orbit coupling rest on a further run, with no atom moved and the spins started along c. All the others leave it out.", "Plain r²SCAN's moments in the antiferromagnetic metals that we tested were about right where the measured ones are large, but 1 to 2 μB too high where those are about 2 μB or less. Plain r²SCAN also gives moments, small or large, to many metals that have no magnetic order."], "caution": "Some of these results are doubtful; see the notes after them.", "values": {"magnetic_order": "antiferromagnetic", "kind_of_order_is_decided_in_this_method": false, "net_moment_μB_per_formula_unit": 0.0, "site_moments_μB": {"V1": [0.05, -0.05], "V2": [0.38, -0.38], "Pt": [0.03, -0.03]}, "with_spin_orbit": {"sizes_of_spin_moments_μB": {"V": {"from": 0.03, "to": 0.25}}}, "without_it_on_the_same_k_points": {"sizes_of_spin_moments_μB": {"V": {"from": 0.06, "to": 0.34}}}, "list_of_orders": [{"order": "the ground state's order (spins opposed in all of the V2–V2 pairs at 2.70 Å and all at 3.95 Å)", "energy_meV_per_magnetic_atom": -2.0}, {"order": "no moments", "energy_meV_per_magnetic_atom": 0}]}, "structure": {"cell": {"a": 2.88, "c": 12.966}, "sites": [["V", "2d", "1/3", "2/3", 0.0852], ["V", "2d", "1/3", "2/3", 0.4175], ["Pt", "2d", "1/3", "2/3", 0.7485], ["C", "1a", 0, 0, 0], ["N", "1b", 0, 0, 0.5]], "relaxed_in": "r²SCAN", "starting_structure": "a calculated one, made by putting other elements into a structure from the Materials Project or the Crystallography Open Database and relaxing it with the learned potential PET-OMat"}, "ground_state": {"method": "r²SCAN", "program": "dft", "energy_above_hull_meV_per_atom": 46}, "notes_on_the_results": {"notes": ["By their coarse meshes of k-points, the list's energies can be several meV off.", "The magnetic order is undecided, since the lowest states are too close to rank with confidence. The values are for one of them. Spins are opposed in all of the V2–V2 pairs at 2.71 Å and in none at 2.88 Å. The spins form alternating (001) layers, 2.1 to 10.8 Å apart. The pairs that N bridges at over 140° are V–N–V at 3.95 Å (180°), all opposed. DFT often gives a metal weak moments that the real one lacks, so this one's may not be real.", "This is the lowest state found from 11 collinear starts. The list's distances and energies, per magnetic atom, are from rougher runs with fewer k-points, on the structure relaxed from parallel spins. With the two compared states relaxed and with the full k-points, this state lies 1.3 meV per magnetic atom below the state without moments. The atoms that count as magnetic here are half of the V."]}}